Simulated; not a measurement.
{"formula": "V4Ir5Zn", "space_group": "P4/mmm", "property": "relaxed structure and formation energy", "method": {"name": "r²SCAN", "program": "dft", "known_error": "On magnetic metals in our tests, it missed measured formation enthalpies by 0.08 eV per atom and volumes by 2% on average. Its competing phases and elements may have used any of our builds. Put on one zero, their energies agreed within 0.13 meV per atom in nine of ten, but about one magnetic run in fifty ended in another state."}, "notes": ["A learned potential took the relaxation's first steps, and DFT finished it. No distortion of lower symmetry was looked for, except any that an order of spins or orbitals brings, so the crystal may be unstable against one.", "The values with spin–orbit coupling rest on a further run, with no atom moved and the spins started along c. All the others leave it out.", "The hull is built from a list of measured and predicted phases of these elements, in the same method. Most of those were relaxed by a learned potential and then loosely by DFT, which in a few left the potential's cell as it was.", "In our tests the cohesive energies of 22 transition metals missed by 0.4 eV per atom on average, and a compound carries its elements' errors in proportion.", "The states at the Fermi level are averaged over about 0.1 eV.", "A label such as V1 counts that element's sites, in the structure's order.", "The formation energy is relative to bcc V, fcc Ir and hcp Zn.", "Our list of phases has no other structure of this formula, so none was compared.", "r²SCAN can give a metal moments that are too large, or that the real one lacks, and can choose the wrong order."], "caution": "Some of these results are doubtful; see the notes after them.", "structure": {"cell": {"a": 2.785, "c": 17.723}, "sites": [["V", "2g", 0, 0, 0.101], ["V", "2g", 0, 0, 0.3045], ["Ir", "1c", 0.5, 0.5, 0], ["Ir", "2h", 0.5, 0.5, 0.2007], ["Ir", "2h", 0.5, 0.5, 0.3978], ["Zn", "1b", 0, 0, 0.5]], "relaxed_in": "r²SCAN", "before_relaxation": {"source": "a calculated one from the Alexandria database", "space_group": "P4/mmm", "cell": {"a": 2.78, "c": 18.109}, "sites": [["V", "2g", 0, 0, 0.1005], ["V", "2g", 0, 0, 0.3027], ["Ir", "1c", 0.5, 0.5, 0], ["Ir", "2h", 0.5, 0.5, 0.2007], ["Ir", "2h", 0.5, 0.5, 0.396], ["Zn", "1b", 0, 0, 0.5]]}}, "values": {"formation_energy_eV_per_atom": -0.526, "energy_above_hull_meV_per_atom": 30, "cohesive_energy_eV_per_atom": 6.1, "band_gap_eV": 0.0, "states_at_fermi_level_per_eV_per_atom": 0.64, "unenhanced_sommerfeld_coefficient_mJ_per_K2_per_mol_of_atoms": 1.52, "density_g_per_cm3": 14.86, "volume_Å3_per_atom": 13.75, "magnetic_order": "antiferromagnetic", "kind_of_order_is_decided_in_this_method": false, "net_moment_μB_per_formula_unit": 0.0, "formation_energy_with_spin_orbit_eV_per_atom": -0.522, "band_gap_with_spin_orbit_eV": 0.0, "states_at_fermi_level_with_spin_orbit_per_eV_per_atom": 0.67, "dimensions_of_bonding": 3, "is_polar": false, "nearest_neighbours_Å": {"V–Ir": 2.57, "Ir–Zn": 2.68}, "neighbours": {"V1": "8 Ir (4 at 2.65 and 4 at 2.66 Å) and 4 V at 2.79 Å [cuboctahedron]", "V2": "8 Ir (4 at 2.57 and 4 at 2.70 Å) and 4 V at 2.79 Å [cuboctahedron]", "Ir1": "8 V at 2.66 Å and 4 Ir at 2.79 Å [cuboctahedron]", "Ir2": "8 V (4 at 2.65 and 4 at 2.70 Å) and 4 Ir at 2.79 Å [cuboctahedron]", "Ir3": "4 V at 2.57 Å, 4 Zn at 2.68 Å and 4 Ir at 2.79 Å [cuboctahedron]", "Zn": "8 Ir at 2.68 Å and 4 Zn at 2.79 Å [cuboctahedron]"}, "shortest_distances_of_other_pairs_Å": {"V–Zn": 3.46}, "lowest_mixture_of_other_formulas": [{"formula": "VIr", "space_group": "Cmmm", "share_of_atoms": 0.744, "formation_energy_eV_per_atom": -0.605, "structure_is_from": "the Materials Project"}, {"formula": "Ir4Zn9", "space_group": "I4/mmm", "share_of_atoms": 0.144, "formation_energy_eV_per_atom": -0.305, "structure_is_from": "our own calculations"}, {"formula": "VIr3", "space_group": "P6_3/mmc", "share_of_atoms": 0.111, "formation_energy_eV_per_atom": -0.554, "structure_is_from": "the Materials Project"}], "energy_above_that_mixture_meV_per_atom": 30}, "notes_on_the_results": {"notes": ["The VIr₃ in the mixture lies 19 meV per atom below a measured form, which is in space group Pm-3m (COD 1538096).", "The magnetic order is undecided, since the lowest states are too close to rank with confidence.", "In its magnetic order, a distortion shifts atoms by up to 0.03 Å, which is averaged out in the structure that is given."]}, "run_times": {"relaxation_and_ground_state": ["The learned potential PET-OMat, first guess at the structure, which DFT may not use (10 atoms): 8 s on 4 vCPUs (AMD EPYC).", "r²SCAN single point, 10 runs (10 atoms): from 10 s (64 k-points, spin-polarised) to 33 s (392 k-points, spin-polarised, light settings) on 4 vCPUs, summing to 3.9 min.", "r²SCAN single point, 19 runs (spin-polarised): from 8 s (10 atoms, 676 k-points) to 2.4 min (40 atoms, 256 k-points) on 16 vCPUs (AMD EPYC), summing to 13 min.", "r²SCAN relaxation, 5 runs (spin-polarised): from 17 s (10 atoms, 676 k-points, 4 steps) to 5.2 min (40 atoms, 256 k-points, 5 steps) on 16 vCPUs (AMD EPYC), summing to 7.9 min.", "r²SCAN single point, 12 runs (20 atoms, spin-polarised, light settings): from 79 s (196 k-points) to 4.8 min (200 k-points) on 16 vCPUs (AMD EPYC), summing to 30 min.", "r²SCAN single point with band energies (40 atoms, 256 k-points, bands at 114 k-points, spin-polarised): 3.8 min on 16 vCPUs (AMD EPYC).", "r²SCAN single point with density of states (40 atoms, 44 k-points, 352-point k-mesh for the density of states, spin-polarised): 1.7 min on 16 vCPUs (AMD EPYC).", "r²SCAN+SOC single point with density of states (40 atoms, 44 k-points, 352-point k-mesh for the density of states): 6.8 min on 16 vCPUs (AMD EPYC).", "Together these used 17 vCPU-hours."]}}